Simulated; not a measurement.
{"formula": "PtSe2", "space_group": "P-3m1", "property": "the optical frequencies, with the atoms that move in each", "method": {"name": "lattice dynamics at Γ, starting from the crystal as relaxed in LDA", "program": "our DFT code", "run_in": "LDA", "as_run": ["Our DFT code calculated the vibrations at Γ by perturbation theory in LDA, for the relaxed crystal."], "in_general": "The harmonic frequencies at the zone centre of the primitive cell are calculated in the ground state's own method and magnetic order, for a metal or an insulator. They leave out the longitudinal shift, anharmonicity and the rest of the zone, so they can't show that a crystal is stable. Against 15 or more crystals' measurements, r²SCAN's and HSE06's highest frequency was typically 2 or 3% off, more if soft. Our DFT code gives the force constants, or VASP the forces on displaced atoms, from which our own scripts take them. The scripts impose the crystal's symmetry and the acoustic sum rule, and find the modes."}, "notes": ["Our DFT code calculated the vibrations at Γ by perturbation theory in LDA, for the relaxed crystal."], "structure": {"cell": {"a": 3.742, "c": 4.767}, "sites": [["Pt", "1a", 0, 0, 0], ["Se", "2d", "1/3", "2/3", 0.2642]], "relaxed_in": "LDA", "starting_structure": "a measured one from the Crystallography Open Database"}, "values": {"lowest_optical_vibration_at_Γ_in_cm⁻¹": 164, "highest_vibration_at_Γ_without_the_longitudinal_shift_in_cm⁻¹": 220}, "notes_on_the_results": {"notes": ["Optical vibrations at Γ in cm⁻¹, each with the element that has the largest share of its kinetic energy: 164 (×2, 100% Se), 207 (100% Se), 218 (×2, 55% Se), 220 (55% Se).", "Each element's frequency in cm⁻¹, if one of its atoms moved in every primitive cell, all in step, with the other atoms held, as a root mean square over sites and directions: Pt 146 and Se 171. That leaves out the forces between an atom and its own copies, the nearest 3.7 Å away, so an atom that moved alone could be far faster. The root mean square of all the frequencies at Γ, with the three acoustic ones as zero, is 163 cm⁻¹."]}, "run_times": {"this_calculation": ["Our DFT code, LDA DFPT Γ-point phonons with their ground state (3 atoms, 3,888 k-points): 29 s on 16 vCPUs (AMD EPYC)."]}}